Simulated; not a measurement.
{"formula": "AgNi2AsO6", "space_group": "R3", "property": "refractive index and optical absorption", "method": {"name": "r²SCAN+U by independent particles, moved to HSE06's gap, without excitons, local fields, phonons or spin–orbit coupling", "program": "dft", "known_error": "We have no test on magnets, and in our tests on 54 other crystals with direct gaps over 1.2 eV, it missed the refractive index measured below the gap by 3% on average."}, "notes": ["HSE06 can hold up moments and open a false gap in a compound that is really a metal, as many with one d electron or a mixed valence are.", "The onsets share the error of HSE06's gap. In our tests on 44 magnetic insulators of 3d metals, HSE06 missed the measured gap, mostly an edge of absorption, by 0.7 eV on average, and was usually too wide.", "The remaining notes are on the crystal's structure and ground state.", "r²SCAN+U can choose the wrong magnetic order, or give one to a crystal that really has none."], "caution": "Some of these results are doubtful; see the notes after them.", "values": {"refractive_index_at_long_wavelengths": 3.45, "electronic_permittivity": 11.9, "refractive_index_at_589_nm": 2.4, "refractive_index_at_589_nm_by_polarisation": {"across c": 2.25, "along c": 2.7}, "birefringence_at_long_wavelengths": 0.322, "birefringence_at_589_nm": 0.454, "abbe_number": null, "onset_of_direct_absorption_at_1_per_μm_eV": 1.23, "onset_above_band_gap_eV": 0.02, "onset_of_direct_absorption_at_10_per_μm_eV": 1.25, "direct_absorption_at_589_nm_per_μm": 57, "efficiency_of_an_ideal_solar_cell_0.5_μm_thick_by_direct_absorption_percent": 32.6}, "structure": {"cell": {"a": 5.074, "c": 13.908}, "sites": [["Ag", "3a", 0, 0, 0], ["Ni", "3a", 0, 0, 0.2007], ["Ni", "3a", 0, 0, 0.7111], ["As", "3a", 0, 0, 0.5095], ["O", "9b", 0.0278, 0.346, 0.1141], ["O", "9b", 0.0615, 0.687, 0.2658]], "relaxed_in": "r²SCAN+U (U = 2.4 eV on Ni)", "starting_structure": "a calculated one from the Alexandria database"}, "ground_state": {"method": "r²SCAN+U", "program": "dft", "energy_above_hull_meV_per_atom": 107, "magnetic_order": "antiferromagnetic"}, "notes_on_the_results": {"notes": ["Every transition is moved up by 0.75 eV, which makes the least direct gap 1.23 eV, as in HSE06. That is also its band gap, to within 0.02 eV.", "The transition across r²SCAN+U's least direct gap is weak: its Kane energy 2|p|²/m is 0.05 eV, as a mean over polarisations (0.06 across c and 0.03 along c). No transition at that point up to 3.0 eV higher has a mean Kane energy of 1 eV. But absorption is strong just above that gap, so the transition across the least direct gap doesn't describe the edge.", "Up to 8 eV, the mean ε₂, smoothed by 0.1 eV, has peaks of 24 at 1.6 eV and 3.2 at 5.9 eV.", "Light of 589 nm lies above the direct gap, so the index there is the real part of a complex one, which we haven't tested and which can change fast with the wavelength. The mean index doesn't rise from 656 nm to 486, where it is 2.36 and 1.40, so it has no Abbe number.", "Sunlight (AM1.5G) offers 39.1 mA/cm² above the band gap of 1.22 eV, of which a film 500 nm thick on a mirror, with no reflection at its front, absorbs 38.3. With only the radiative loss of a perfect absorber with that gap, a film's efficiency would be 32.6%. That is as uncertain as the absorption near the edge.", "The shift exceeds the gap that it corrects, so the strength of the absorption near the edge is uncertain. Where that absorption is strong, the index is uncertain too, even at long wavelengths. In a magnet one shift for all transitions is crude, and those within an ion's own shell, which colour many such crystals, are missing.", "The remaining notes are on the crystal's structure and ground state.", "The crystal has moments on Ag, which has no U, and in our tests on such compounds the gap in r²SCAN+U was typically a third of HSE06's."]}, "run_times": {"this_property": ["HSE06 single point with band energies (20 atoms, 32 k-points, bands at 4 k-points, spin-polarised): 3.1 min on 16 vCPUs (Intel Xeon).", "r²SCAN+U single point with independent-particle optics (20 atoms, 256 k-points, 176 bands, k·p interpolation between the k-points, spin-polarised): 3.1 min on 16 vCPUs (Intel Xeon).", "r²SCAN+U single point with independent-particle optics (20 atoms, 256 k-points, 1 k-point for the optics, 43 empty bands, spin-polarised): 32 s on 16 vCPUs (AMD EPYC).", "Together these used 1.8 vCPU-hours."]}}